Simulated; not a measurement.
{"material": "amorphous SiO₂/largely crystalline HfO₂ with an oxide layer of 50% Lu and 50% V", "family": "dipole layers between amorphous silica and largely crystalline hafnia", "design": {"dopant": "V", "codopant": "Lu", "share": 50}, "added_cations_1e14_per_cm2": {"Lu": 3.63, "V": 3.63}, "method": "Learned potentials made this structure. NEP89 quenched the two films, and PET-MAD relaxed them, and then, with every mass set to 25 u, melted the middle of the stack at 5000 K, held it at 3200 K for 4.5 ps, cooled it to 1400 K in 9 ps and then to 100 K, and relaxed it. r²SCAN at 500 eV (PAW, Γ point, dipole correction) then relaxed it for up to 12 steps, towards 0.12 eV/Å. Atoms tagged 0 stayed where the potentials put them, and those tagged 2 moved as one body. The undoped stacks' and crystalline oxides' values were calculated beforehand in the DFT code, with the same PAW files. A threshold shift is the vacuum step of a blank, which is the same stack with a layer of HfO₂, less this stack's.", "check_against_measurements": "This method missed its check: for six elements, differences between mean shifts were 0.32 V off, where 0.25 was allowed and predicting no change gives 0.44. That supports a large change's direction, and not its size. The other quantities are unchecked. No measured shift was compared for Lu. No measured shift was compared for V.", "limits": "There is no silicon channel, gate metal or fixed charge, and the layer was put at the interface by hand. The potentials have no explicit long-range electrostatics. PET-MAD's energies favour large dipoles more than r²SCAN's do, so it probably exaggerates differences between layers. The slab's free faces can set its gap. The melt's height is fixed by an assumed volume for each oxide, which the added thickness mostly repeats.", "note": "This is one small glass. Its step scatters from glass to glass by 0.6 to 1.2 V, depending on the layer, so only the mean of many is a prediction. A state's shares are as the DFT code divides it among the atoms, and another division would give other shares.", "zero_of_the_shifts": "The blank only adds HfO₂ to HfO₂, which should shift nothing, yet its vacuum step lies 0.26 ± 0.05 V from that of the stack with no layer, for an unknown cause. So the zero of these shifts is unsure by about that much, and those from the blank were mostly more negative than the measured ones. This layer's mean shift is negative from the blank and positive from the stack with no layer, so the calculation doesn't show which way it moves a threshold.", "threshold_shift_of_all_cells_V": {"mean": -0.132, "standard_error": 0.076, "cells": 128, "mean_from_the_stack_with_no_layer": 0.132}, "r2SCAN": {"vacuum_step_hafnia_less_silica_eV": -1.091, "slab_gap_eV": 1.913, "highest_filled_state_shares": {"O": 0.95, "Si": 0.0, "Hf": 0.04, "Lu": 0.0, "V": 0.0}, "lowest_empty_state_shares": {"O": 0.23, "Si": 0.0, "Hf": 0.02, "Lu": 0.0, "V": 0.74}, "threshold_shift_V": -0.502, "largest_force_left_eV_per_angstrom": 0.093, "dopants": {"Lu": {"effective_coordination_number": 5.14, "oxygen_bond_angstrom": 2.2, "share_of_its_oxygens_on_Si": 0.42, "share_of_its_oxygens_on_Hf": 0.58}, "V": {"effective_coordination_number": 3.85, "oxygen_bond_angstrom": 1.713, "share_of_its_oxygens_on_Si": 0.0, "share_of_its_oxygens_on_Hf": 0.73}}, "Si_O_Si_bridges": 43, "oxygens_on_one_Si": 10, "O_O_bonds": 0}, "structure_from_the_learned_potentials": {"cell_angstrom": [10.5, 10.5, 30.0], "elements": "O O O Si O O Si O O Si Si Si O O Si Si O Si O Si O Si Si Si O O Si O Si O O O Si Si O O Si O O Si O O Si O O O O O O O O O O Si O Si Si O O Si O O O O O O O O Si O O O O O O O Hf Hf Hf Hf Hf Hf O Hf O Hf O O O O Hf O Hf O O O Hf O O Hf O O O O O O Hf Hf O O O O Hf Hf O O O O O O O O O O Hf O O O O O Hf Hf Hf Hf O Hf O Hf O O O O O Hf Lu O V O Lu O Lu O O O O Lu V O O O O O O O V V O O", "tags": "100100001000001110111101111100100010100001000010111100110001100001110101211222212111111212221122221122111111212121212111212221212211222212121221111111111111111111111111", "positions_angstrom": [[10.108, 10.004, 15.922], [1.394, 6.51, 7.673], [8.62, 4.161, 5.416], [0.988, 6.286, 11.059], [8.257, 10.079, 8.956], [5.277, 7.773, 5.888], [3.845, 8.242, 6.456], [9.301, 0.424, 6.854], [4.647, 8.422, 10.325], [4.896, 7.31, 9.166], [1.675, 0.043, 9.042], [8.517, 4.153, 8.544], [9.757, 8.275, 7.587], [2.667, 0.768, 8.005], [8.369, 9.706, 10.537], [3.528, 3.966, 13.356], [6.124, 2.064, 12.633], [6.628, 7.547, 6.742], [4.649, 5.822, 9.773], [10.365, 0.365, 14.569], [5.043, 0.447, 10.784], [7.67, 7.577, 12.418], [4.367, 3.67, 6.459], [3.959, 9.757, 11.008], [9.926, 9.515, 11.027], [10.46, 5.205, 11.766], [8.835, 4.832, 11.61], [0.479, 9.818, 13.447], [2.022, 5.938, 6.291], [6.277, 7.185, 8.309], [7.624, 8.312, 10.94], [3.202, 4.806, 6.324], [3.911, 0.792, 6.994], [8.727, 9.536, 7.505], [6.471, 2.305, 9.902], [3.847, 7.892, 8.06], [10.435, 8.738, 12.389], [3.892, 2.138, 6.036], [4.679, 3.568, 8.048], [0.535, 7.675, 8.394], [0.061, 2.708, 6.585], [8.912, 3.488, 12.513], [7.195, 4.681, 6.086], [7.486, 8.92, 6.674], [1.434, 8.998, 8.638], [0.747, 5.16, 5.574], [7.582, 3.358, 18.486], [3.81, 9.864, 6.213], [0.188, 6.914, 9.788], [7.682, 0.433, 11.324], [6.397, 7.977, 13.289], [1.635, 10.27, 18.637], [7.202, 4.192, 7.624], [10.064, 4.243, 6.236], [7.848, 5.961, 12.216], [3.84, 4.684, 10.622], [5.148, 2.332, 8.977], [7.341, 6.294, 6.025], [0.371, 0.977, 8.84], [6.331, 1.335, 11.235], [2.535, 10.357, 10.419], [2.702, 7.331, 5.701], [9.688, 4.899, 7.687], [8.979, 2.593, 8.661], [5.714, 4.137, 5.608], [2.306, 5.387, 10.716], [4.029, 3.112, 10.17], [8.426, 4.718, 10.045], [9.943, 1.676, 7.709], [4.376, 4.673, 12.182], [5.21, 1.019, 7.99], [3.779, 9.441, 12.556], [9.991, 0.901, 24.584], [6.585, 7.33, 20.968], [0.634, 4.284, 15.434], [1.242, 3.295, 22.568], [2.994, 4.712, 23.049], [1.242, 2.049, 24.156], [8.248, 7.294, 24.159], [1.134, 3.081, 20.452], [6.494, 4.713, 23.049], [8.237, 3.665, 20.471], [6.88, 2.08, 20.661], [8.174, 0.485, 20.385], [3.217, 5.161, 17.064], [3.374, 0.781, 18.405], [3.044, 4.419, 20.874], [8.253, 8.543, 22.576], [5.084, 2.079, 18.543], [1.244, 5.822, 22.769], [9.995, 9.958, 23.062], [1.245, 8.544, 22.576], [1.114, 9.053, 20.055], [9.341, 2.453, 16.821], [9.998, 8.59, 24.538], [2.993, 8.592, 24.532], [8.243, 2.047, 24.154], [2.991, 3.344, 24.524], [4.457, 6.886, 19.8], [3.024, 5.58, 19.171], [9.992, 3.343, 24.529], [4.742, 0.574, 22.765], [9.938, 9.958, 20.872], [8.485, 4.32, 15.087], [6.546, 9.911, 20.894], [2.989, 9.532, 20.917], [4.826, 8.791, 20.392], [9.851, 8.239, 16.723], [4.745, 5.826, 22.761], [8.135, 5.619, 19.703], [6.491, 3.343, 24.52], [1.034, 1.511, 14.657], [2.991, 9.96, 23.058], [4.775, 3.544, 16.96], [2.998, 6.149, 24.577], [6.297, 4.566, 20.914], [8.245, 0.57, 22.77], [9.536, 5.35, 17.408], [1.253, 4.387, 18.974], [0.825, 7.147, 16.142], [2.993, 0.904, 24.58], [1.682, 7.066, 19.668], [1.241, 0.572, 22.771], [4.74, 3.3, 22.566], [6.493, 9.961, 23.057], [7.901, 0.602, 18.365], [6.495, 6.15, 24.576], [10.054, 8.161, 18.688], [8.249, 3.294, 22.568], [8.246, 5.823, 22.765], [4.648, 8.604, 14.165], [4.882, 3.031, 20.328], [4.742, 2.05, 24.15], [4.746, 7.296, 24.155], [9.994, 6.148, 24.581], [9.995, 4.71, 23.054], [3.322, 7.245, 14.637], [1.245, 7.295, 24.16], [2.902, 2.006, 20.02], [6.496, 8.592, 24.529], [8.176, 7.363, 16.114], [4.744, 8.548, 22.573], [6.491, 0.903, 24.578], [2.215, 5.948, 15.492], [7.563, 2.573, 14.011], [2.235, 4.934, 13.703], [9.63, 4.144, 16.257], [1.073, 7.59, 12.059], [3.205, 1.403, 14.715], [10.099, 4.571, 20.958], [10.258, 6.037, 19.298], [6.581, 2.312, 16.192], [9.112, 8.053, 13.062], [2.661, 2.645, 12.917], [9.693, 2.16, 20.235], [0.625, 3.361, 13.427], [6.61, 6.762, 16.628], [4.311, 10.244, 15.121], [5.521, 7.783, 15.985], [9.047, 1.171, 14.123], [6.099, 5.131, 16.429], [4.568, 9.776, 18.72], [4.276, 3.512, 14.75], [4.814, 4.475, 18.872], [6.428, 6.198, 19.858], [7.749, 2.067, 17.462], [6.561, 7.119, 18.335], [3.304, 2.031, 16.77]]}, "structure_after_r2SCAN": {"cell_angstrom": [10.5, 10.5, 30.0], "elements": "O O O Si O O Si O O Si Si Si O O Si Si O Si O Si O Si Si Si O O Si O Si O O O Si Si O O Si O O Si O O Si O O O O O O O O O O Si O Si Si O O Si O O O O O O O O Si O O O O O O O Hf Hf Hf Hf Hf Hf O Hf O Hf O O O O Hf O Hf O O O Hf O O Hf O O O O O O Hf Hf O O O O Hf Hf O O O O O O O O O O Hf O O O O O Hf Hf Hf Hf O Hf O Hf O O O O O Hf Lu O V O Lu O Lu O O O O Lu V O O O O O O O V V O O", "tags": "100100001000001110111101111100100010100001000010111100110001100001110101211222212111111212221122221122111111212121212111212221212211222212121221111111111111111111111111", "positions_angstrom": [[10.078, 10.053, 15.848], [1.394, 6.51, 7.673], [8.62, 4.161, 5.416], [0.976, 6.268, 11.033], [8.257, 10.079, 8.956], [5.277, 7.773, 5.888], [3.845, 8.242, 6.456], [9.301, 0.424, 6.854], [4.623, 8.409, 10.33], [4.896, 7.31, 9.166], [1.675, 0.043, 9.042], [8.517, 4.153, 8.544], [9.757, 8.275, 7.587], [2.667, 0.768, 8.005], [8.358, 9.69, 10.529], [3.503, 3.994, 13.301], [6.097, 2.021, 12.636], [6.628, 7.547, 6.742], [4.634, 5.815, 9.741], [10.409, 0.383, 14.501], [5.032, 0.429, 10.765], [7.661, 7.579, 12.4], [4.367, 3.67, 6.459], [3.94, 9.749, 11.002], [9.92, 9.508, 11.002], [10.441, 5.193, 11.73], [8.815, 4.844, 11.594], [0.493, 9.802, 13.402], [2.022, 5.938, 6.291], [6.277, 7.185, 8.309], [7.623, 8.289, 10.911], [3.202, 4.806, 6.324], [3.911, 0.792, 6.994], [8.727, 9.536, 7.505], [6.466, 2.299, 9.911], [3.847, 7.892, 8.06], [10.43, 8.721, 12.356], [3.892, 2.138, 6.036], [4.679, 3.568, 8.048], [0.535, 7.675, 8.394], [0.061, 2.708, 6.585], [8.88, 3.496, 12.479], [7.195, 4.681, 6.086], [7.486, 8.92, 6.674], [1.434, 8.998, 8.638], [0.747, 5.16, 5.574], [7.541, 3.433, 18.391], [3.81, 9.864, 6.213], [0.169, 6.905, 9.773], [7.664, 0.405, 11.33], [6.386, 7.992, 13.258], [1.606, 10.368, 18.558], [7.202, 4.192, 7.624], [10.064, 4.243, 6.236], [7.832, 5.963, 12.217], [3.824, 4.678, 10.585], [5.148, 2.332, 8.977], [7.341, 6.294, 6.025], [0.371, 0.977, 8.84], [6.317, 1.308, 11.226], [2.52, 10.363, 10.422], [2.702, 7.331, 5.701], [9.688, 4.899, 7.687], [8.979, 2.593, 8.661], [5.714, 4.137, 5.608], [2.283, 5.366, 10.67], [4.017, 3.098, 10.156], [8.397, 4.733, 10.034], [9.943, 1.676, 7.709], [4.364, 4.708, 12.141], [5.21, 1.019, 7.99], [3.737, 9.449, 12.547], [9.972, 1.044, 24.498], [6.612, 7.485, 20.876], [0.515, 4.305, 15.304], [1.223, 3.438, 22.482], [2.976, 4.855, 22.964], [1.223, 2.192, 24.07], [8.229, 7.437, 24.074], [1.11, 3.21, 20.376], [6.475, 4.856, 22.963], [8.213, 3.773, 20.38], [6.856, 2.21, 20.597], [8.148, 0.595, 20.318], [3.169, 5.211, 16.978], [3.351, 0.874, 18.351], [3.014, 4.555, 20.796], [8.234, 8.686, 22.491], [5.051, 2.171, 18.498], [1.225, 5.965, 22.683], [9.976, 10.101, 22.976], [1.226, 8.687, 22.49], [1.09, 9.158, 19.973], [9.278, 2.487, 16.694], [9.979, 8.733, 24.453], [2.974, 8.735, 24.446], [8.224, 2.19, 24.068], [2.973, 3.488, 24.439], [4.468, 6.982, 19.74], [3.006, 5.695, 19.089], [9.974, 3.486, 24.444], [4.724, 0.717, 22.68], [9.922, 10.092, 20.79], [8.34, 4.402, 15.039], [6.508, 10.047, 20.811], [2.972, 9.665, 20.827], [4.806, 8.907, 20.309], [9.821, 8.296, 16.647], [4.726, 5.969, 22.675], [8.116, 5.72, 19.622], [6.472, 3.486, 24.434], [1.111, 1.483, 14.611], [2.972, 10.103, 22.973], [4.737, 3.624, 16.905], [2.979, 6.292, 24.492], [6.264, 4.708, 20.823], [8.226, 0.713, 22.684], [9.483, 5.381, 17.342], [1.24, 4.5, 18.889], [0.782, 7.169, 16.104], [2.974, 1.047, 24.495], [1.674, 7.181, 19.591], [1.222, 0.715, 22.685], [4.722, 3.443, 22.48], [6.474, 10.104, 22.972], [7.859, 0.674, 18.305], [6.476, 6.293, 24.491], [10.024, 8.252, 18.606], [8.23, 3.438, 22.482], [8.227, 5.966, 22.68], [4.632, 8.593, 14.134], [4.842, 3.15, 20.26], [4.723, 2.193, 24.064], [4.727, 7.439, 24.07], [9.975, 6.291, 24.496], [9.976, 4.852, 22.968], [3.278, 7.253, 14.6], [1.226, 7.438, 24.075], [2.867, 2.123, 19.959], [6.477, 8.735, 24.444], [8.162, 7.403, 16.02], [4.725, 8.691, 22.488], [6.472, 1.046, 24.493], [2.15, 5.959, 15.417], [7.563, 2.582, 13.983], [2.186, 4.928, 13.63], [9.527, 4.2, 16.163], [1.062, 7.568, 12.036], [3.279, 1.416, 14.645], [10.084, 4.705, 20.872], [10.247, 6.131, 19.187], [6.526, 2.342, 16.122], [9.105, 8.055, 13.038], [2.681, 2.656, 12.846], [9.669, 2.291, 20.149], [0.607, 3.288, 13.359], [6.605, 6.818, 16.559], [4.355, 10.245, 15.084], [5.5, 7.832, 15.929], [9.156, 1.266, 14.004], [6.064, 5.198, 16.394], [4.553, 9.869, 18.636], [4.266, 3.575, 14.692], [4.764, 4.567, 18.793], [6.426, 6.331, 19.792], [7.704, 2.123, 17.387], [6.562, 7.221, 18.257], [3.303, 2.071, 16.688]]}, "run_times": ["melt and quench of 2 cells with the learned potential PET-MAD, 64 runs (168 atoms): 2,407 to 5,410 s each on 4 vCPUs (AMD EPYC, Intel Xeon).", "r²SCAN relaxation, 128 runs (168 atoms): 108 to 1,601 s each on 16 vCPUs (AMD EPYC, Intel Xeon).", "HSE06 single point, 4 runs (168 atoms): 664 to 1,218 s each on 16 vCPUs (AMD EPYC, Intel Xeon)."]}